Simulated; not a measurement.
{"formula": "Ni2Rh4Cu3", "space_group": "C2/m", "property": "magnetocrystalline anisotropy and orbital moments", "method": {"name": "r²SCAN with spin–orbit coupling, in the projected form, by second variation, summed by tetrahedra, without the spins' canting", "program": "dft", "known_error": "On 20 ferromagnetic metals in our tests, given their measured structures and orders, it had the measured easy direction for 16 and the anisotropy constant within a factor of two for 10, but another order can reverse its sign. r²SCAN has no unique form for spins that can tilt. On 60 random magnets with small cells, in the DFT code but with smearing, older PAW data and coarser k-meshes, the spin–orbit part in its multicollinear form, which we trust less, differed from the projected form's by a median of 21%, and had the other sign for 6."}, "notes": ["The anisotropy is for 0 K, and includes the dipolar energy. We haven't tested the orbital moments against measurements.", "An element's sites are numbered as they come in the structure.", "The remaining notes are on the crystal's structure and ground state.", "r²SCAN can give a metal moments that are too large, or that the real one lacks, and can choose the wrong order."], "caution": "Some of these results are doubtful; see the notes after them.", "structure": {"cell": {"a": 11.189, "b": 3.703, "c": 5.747, "beta": 108.81}, "sites": [["Ni", "4i", 0.3277, 0, 0.0036], ["Rh", "4i", 0.2219, 0, 0.3267], ["Rh", "4i", 0.4484, 0, 0.6763], ["Cu", "2a", 0, 0, 0], ["Cu", "4i", 0.1109, 0, 0.6717]], "relaxed_in": "r²SCAN", "starting_structure": "a calculated one from the Alexandria database"}, "values": {"anisotropy_constant_MJ_per_m3": 0.13, "anisotropy_energy_meV_per_magnetic_atom": 0.015, "easy_axis": "[−0.97 0 1]", "hard_axis": "[0.37 0 1]", "direction_is_clear_of_the_k_point_error": false, "spin_magnetisation_T": 0.58, "orbital_moments_μB": {"spins along [−0.97 0 1]": {"Ni": 0.066, "Rh1": 0.061, "Rh2": 0.072, "Cu1": 0.005, "Cu2": 0.004}, "spins along b": {"Ni": 0.058, "Rh1": 0.07, "Rh2": 0.066, "Cu1": 0.006, "Cu2": 0.004}}}, "ground_state": {"method": "r²SCAN", "program": "dft", "energy_above_hull_meV_per_atom": 66, "magnetic_order": "ferromagnetic"}, "notes_on_the_results": {"notes": ["Spin–orbit coupling is added to the collinear state by second variation. In r²SCAN the spin moments within atomic spheres are Ni 0.95, Rh1 0.92, Rh2 0.85, Cu1 0.14, Cu2 0.09 μB. The magnetic atoms are taken to be those of Ni, Rh1 and Rh2.", "The easiest direction comes out as [−0.97 0 1]. Spins along b cost 0.0151 meV per magnetic atom more, and along [0.37 0 1], the hardest, 0.3374. The barrier between the first two is K = 0.129 MJ/m³, to within about 0.095 from the k-points and how they are summed. K is too near its error, so which direction is easier isn't settled.", "In meV per magnetic atom, the energy along b less that along [−0.97 0 1] is made of +0.0365 from spin–orbit coupling in second variation with smearing, −0.0222 from removing the smearing and +0.0009 from the dipolar fields between the atoms (without a sample's shape). Half the change in each element's spin–orbit energy is Ni +0.0017, Rh +0.0293, Cu −0.0069. That splits what two elements cause together equally between them, and would add up to the first part if second order were exact. Here the shares add up to +0.0241, which is far from it, so they are at best a rough guide to which element causes the anisotropy.", "Orbital moments are means over a site's atoms, projected on orthogonalised (Löwdin) atomic orbitals, in second variation, and positive where parallel to the atom's spin.", "The anisotropy field 2|K|/M would be 0.56 T and the hardness 0.70, but no field, magnetic hardness or energy product is given as a value, since K's sign isn't settled.", "The dipolar part is summed over the spin density of the run without spin–orbit coupling. It leaves out each atom's field on itself, taking an atom to be all the points that lie nearest to it.", "In its projected form, r²SCAN sees the spin density only along the direction that is being tested, so a tilt of the spins away from that direction has no exchange field. Symmetry lets the spins cant when they lie along some of these directions. The projected form leaves out the energy of that canting, which can exceed the whole anisotropy, and reverse its sign.", "The finest k-mesh has 11,340 points. The directions' energies are summed on it by tetrahedra, which have no smearing but converge more slowly with the k-mesh. The density, the spin and orbital moments and the elements' shares have a Gaussian smearing of 0.1 eV. The PAW data and the cutoff, of 528 eV, are the defaults of the DFT code.", "The remaining notes are on the crystal's structure and ground state.", "The ground state leaves out spin–orbit coupling, which is strong on Rh, and can change or remove the moments, and with them the order and any gap."]}, "run_times": {"this_property": ["r²SCAN single point (9 atoms, 420 k-points, spin-polarised): 32 s on 8 vCPUs (Intel Xeon).", "NumPy and SciPy, dipolar sum over the spin density: 3 s on 8 vCPUs (Intel Xeon).", "r²SCAN single point with force-theorem magnetic anisotropy, continued from the converged state, 2 runs (9 atoms, 420 k-points, spin-polarised): 5.5 min (3,360-point k-mesh for the non-self-consistent bands) and 13 min (11,340-point k-mesh for the non-self-consistent bands) on 8 vCPUs (Intel Xeon).", "Together these used 2.6 vCPU-hours."]}}